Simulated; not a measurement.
{"material": "amorphous SiO₂/largely crystalline HfO₂ with an oxide layer of 75% Gd and 25% Th", "family": "dipole layers between amorphous silica and largely crystalline hafnia", "design": {"dopant": "Gd", "codopant": "Th", "share": 25}, "added_cations_1e14_per_cm2": {"Gd": 5.44, "Th": 1.81}, "method": "Learned potentials made this structure. NEP89 quenched the two films, and PET-MAD relaxed them, and then, with every mass set to 25 u, melted the middle of the stack at 5000 K, held it at 3200 K for 4.5 ps, cooled it to 1400 K in 9 ps and then to 100 K, and relaxed it. r²SCAN in VASP at 420 eV (PAW, Γ point, dipole correction) then relaxed it for up to 12 steps, towards 0.12 eV/Å. Atoms tagged 0 stayed where the potentials put them, and those tagged 2 moved as one body. A threshold shift is the vacuum step of a blank, which is the same stack with a layer of HfO₂, less this stack's. The learned potential is poor for open 4f shells, so it melted Y in place of Gd, and only the DFT relaxation tells the two apart. There Gd is trivalent, with its 4f electrons held in the core, so their levels are left out of the gap. Our DFT code has no PAW file of Eu, Gd or Yb with 4f in the core, so VASP calculated these cells. The undoped ones are our DFT code's.", "check_against_measurements": "This method missed its check: for six elements, differences between mean shifts were 0.32 V off, where 0.25 was allowed and predicting no change gives 0.44. That supports a large change's direction, and not its size. The other quantities are unchecked. Measured with Gd alone, in other stacks: about −0.35 V from a cap of unknown dose, though +0.11 V without the gate's silicon overlayer (Caraveo-Frescas et al., Applied Physics Letters, 2012). No measured shift was compared for Th.", "limits": "There is no silicon channel, gate metal or fixed charge, and the layer was put at the interface by hand. The potentials have no explicit long-range electrostatics. PET-MAD's energies favour large dipoles more than r²SCAN's do, so it probably exaggerates differences between layers. The slab's free faces can set its gap. The melt's height is fixed by an assumed volume for each oxide, which the added thickness mostly repeats.", "note": "This is one small glass. Its step scatters from glass to glass by 0.6 to 1.2 V, depending on the layer, so only the mean of many is a prediction. A state's shares are of its weight inside VASP's PAW spheres, and another division would give other shares.", "zero_of_the_shifts": "The blank only adds HfO₂ to HfO₂, which should shift nothing, yet its vacuum step lies 0.26 ± 0.05 V from that of the stack with no layer, for an unknown cause. So the zero of these shifts is unsure by about that much, and those from the blank were mostly more negative than the measured ones.", "threshold_shift_of_all_cells_V": {"mean": -0.355, "standard_error": 0.073, "cells": 128, "mean_from_the_stack_with_no_layer": -0.09}, "r2SCAN": {"vacuum_step_hafnia_less_silica_eV": -0.592, "slab_gap_eV": 4.059, "highest_filled_state_shares": {"Si": 0.0, "O": 0.94, "Hf": 0.06, "Gd": 0.0, "Th": 0.0}, "lowest_empty_state_shares": {"Si": 0.21, "O": 0.53, "Hf": 0.03, "Gd": 0.13, "Th": 0.1}, "threshold_shift_V": -0.952, "largest_force_left_eV_per_angstrom": 0.259, "dopants": {"Gd": {"effective_coordination_number": 5.71, "oxygen_bond_angstrom": 2.329, "share_of_its_oxygens_on_Si": 0.26, "share_of_its_oxygens_on_Hf": 0.7}, "Th": {"effective_coordination_number": 5.92, "oxygen_bond_angstrom": 2.381, "share_of_its_oxygens_on_Si": 0.31, "share_of_its_oxygens_on_Hf": 0.54}}, "Si_O_Si_bridges": 43, "oxygens_on_one_Si": 9, "O_O_bonds": 0}, "structure_from_the_learned_potentials": {"cell_angstrom": [10.5, 10.5, 29.0], "elements": "Si O Si Si Si O O O O Si O O Si O O O O O Si O O Si O O Si Si O Si O Si O O O O Si O O Si O Si O O O Si Si O Si Si Si O Si O O O Si O O O O O O O O Si O O O O O Si O O Hf O Hf O O O O O O Hf O O O Hf Hf O Hf O O Hf Hf Hf O O Hf O Hf O O Hf Hf Hf O Hf O O O Hf O O Hf Hf Hf O O O O O O Hf O O Hf O O O O O O O O O O Hf O O Hf Hf O O O O O O Gd O Gd O O Gd Gd O O O Gd O Gd Th O O Th O O", "tags": "000010011100010000011100110110011101101110000110110000111001101111001000221212122212212122222111211121122122221122122121122111222221111112111111111111111111111111111", "positions_angstrom": [[8.664, 9.329, 6.183], [10.185, 8.838, 6.122], [7.684, 6.596, 6.036], [7.259, 2.282, 8.462], [7.844, 8.858, 11.522], [2.057, 10.131, 6.104], [5.978, 1.662, 7.668], [2.252, 6.042, 11.53], [3.745, 8.14, 12.032], [2.761, 2.358, 9.046], [9.453, 3.037, 5.189], [3.985, 9.291, 7.579], [4.941, 5.082, 6.209], [10.284, 10.398, 9.756], [10.035, 4.465, 7.438], [1.264, 8.725, 8.168], [8.048, 9.364, 7.703], [1.68, 3.224, 8.235], [7.469, 8.053, 8.503], [6.328, 8.672, 12.146], [3.504, 7.406, 9.504], [1.02, 0.835, 14.415], [6.226, 5.941, 5.693], [8.746, 0.332, 5.573], [5.255, 4.362, 9.178], [2.764, 7.467, 10.953], [8.416, 2.32, 7.347], [8.495, 1.438, 11.246], [4.112, 3.186, 9.298], [5.539, 1.998, 6.122], [4.389, 0.881, 5.852], [7.116, 10.388, 14.664], [9.408, 6.774, 14.588], [7.761, 1.576, 9.814], [3.386, 0.126, 6.894], [2.11, 1.892, 10.463], [0.515, 4.907, 9.9], [2.026, 5.938, 6.057], [8.305, 10.386, 11.66], [4.842, 9.34, 11.764], [6.75, 3.751, 8.916], [6.88, 1.986, 5.2], [7.811, 8.13, 5.435], [4.512, 8.522, 8.88], [0.859, 4.606, 8.352], [10.012, 2.047, 11.281], [1.068, 2.121, 11.667], [1.22, 8.806, 6.546], [0.922, 5.112, 11.442], [5.329, 4.954, 10.683], [9.922, 4.499, 5.809], [8.8, 5.603, 5.414], [1.813, 5.718, 7.658], [5.887, 7.891, 8.362], [9.037, 6.511, 13.069], [1.344, 3.7, 12.21], [8.818, 8.026, 12.487], [4.932, 5.23, 7.813], [3.539, 5.602, 5.591], [1.419, 8.4, 10.744], [1.453, 1.102, 12.863], [0.9, 5.006, 5.293], [4.818, 9.558, 10.128], [0.757, 9.258, 9.569], [7.929, 8.197, 10.04], [7.619, 5.746, 12.867], [4.967, 3.49, 5.898], [1.839, 7.519, 5.804], [4.576, 0.107, 12.667], [8.409, 1.913, 5.776], [7.998, 6.759, 7.651], [3.024, 1.074, 8.137], [6.316, 5.303, 22.285], [7.428, 3.554, 21.994], [4.878, 0.109, 19.65], [10.149, 0.051, 21.797], [6.267, 0.05, 18.185], [7.758, 1.804, 23.808], [4.505, 4.829, 14.025], [4.949, 1.801, 23.76], [10.148, 3.546, 21.793], [3.652, 0.051, 23.384], [1.454, 3.508, 18.23], [2.18, 0.05, 21.992], [7.429, 0.056, 21.995], [0.036, 7.202, 19.507], [1.064, 1.8, 22.274], [5.923, 5.351, 20.206], [1.066, 8.801, 22.276], [2.507, 8.802, 23.806], [2.507, 1.803, 23.8], [8.904, 3.551, 23.382], [1.066, 5.3, 22.275], [10.217, 2.823, 16.347], [8.791, 3.565, 15.135], [1.297, 9.903, 15.089], [6.317, 8.805, 22.283], [3.849, 1.913, 19.059], [7.276, 8.567, 18.447], [3.98, 4.95, 18.651], [4.9, 0.054, 21.8], [4.606, 6.863, 19.594], [10.44, 3.394, 19.622], [8.903, 0.053, 23.383], [7.76, 5.302, 23.811], [2.643, 1.963, 17.429], [10.201, 1.802, 23.753], [4.95, 5.302, 23.759], [2.178, 7.051, 21.993], [6.313, 1.804, 22.284], [8.607, 7.311, 19.196], [0.276, 6.457, 17.655], [3.652, 7.05, 23.385], [3.65, 3.551, 23.384], [0.033, 0.13, 19.414], [10.147, 7.05, 21.793], [4.95, 8.8, 23.756], [0.768, 8.911, 20.248], [2.507, 5.301, 23.805], [0.683, 5.312, 20.096], [6.869, 5.962, 15.71], [8.906, 7.051, 23.384], [7.76, 8.807, 23.81], [8.053, 8.38, 16.58], [5.131, 3.549, 19.614], [3.052, 6.129, 16.156], [4.899, 7.051, 21.8], [10.202, 5.299, 23.75], [4.899, 3.551, 21.801], [2.179, 3.553, 21.988], [10.202, 8.796, 23.752], [6.325, 3.341, 18.016], [5.641, 7.232, 17.974], [3.52, 9.532, 18.818], [9.067, 1.851, 19.686], [7.859, 1.78, 14.524], [9.329, 3.797, 17.92], [7.428, 7.054, 22.0], [7.556, 1.676, 18.41], [2.013, 5.409, 17.71], [0.689, 9.166, 17.802], [1.058, 1.758, 20.173], [6.207, 1.802, 20.169], [2.678, 7.058, 18.81], [1.583, 2.166, 15.234], [0.532, 1.207, 17.541], [9.694, 9.906, 16.394], [3.47, 0.453, 16.449], [9.0, 5.683, 16.374], [7.735, 2.292, 12.433], [9.91, 1.053, 14.621], [5.167, 5.045, 16.548], [2.456, 4.309, 14.682], [8.412, 1.445, 16.605], [3.486, 3.466, 16.427], [6.012, 2.484, 14.52], [6.744, 8.027, 14.871], [8.755, 10.088, 18.604], [4.959, 0.4, 14.776], [2.835, 8.739, 16.858], [10.219, 5.762, 12.247], [5.923, 8.742, 20.124], [6.059, 4.218, 12.715], [4.781, 8.762, 15.411], [0.694, 4.597, 15.927]]}, "structure_after_r2SCAN": {"cell_angstrom": [10.5, 10.5, 29.0], "elements": "Si O Si Si Si O O O O Si O O Si O O O O O Si O O Si O O Si Si O Si O Si O O O O Si O O Si O Si O O O Si Si O Si Si Si O Si O O O Si O O O O O O O O Si O O O O O Si O O Hf O Hf O O O O O O Hf O O O Hf Hf O Hf O O Hf Hf Hf O O Hf O Hf O O Hf Hf Hf O Hf O O O Hf O O Hf Hf Hf O O O O O O Hf O O Hf O O O O O O O O O O Hf O O Hf Hf O O O O O O Gd O Gd O O Gd Gd O O O Gd O Gd Th O O Th O O", "tags": "000010011100010000011100110110011101101110000110110000111001101111001000221212122212212122222111211121122122221122122121122111222221111112111111111111111111111111111", "positions_angstrom": [[8.664, 9.329, 6.183], [10.185, 8.838, 6.122], [7.684, 6.596, 6.036], [7.259, 2.282, 8.462], [7.92, 8.926, 11.476], [2.057, 10.131, 6.104], [5.978, 1.662, 7.668], [2.347, 5.894, 11.413], [3.879, 7.968, 11.997], [2.789, 2.372, 9.03], [9.453, 3.037, 5.189], [3.985, 9.291, 7.579], [4.941, 5.082, 6.209], [10.302, 10.272, 9.879], [10.035, 4.465, 7.438], [1.264, 8.725, 8.168], [8.048, 9.364, 7.703], [1.68, 3.224, 8.235], [7.469, 8.053, 8.503], [6.396, 8.663, 12.096], [3.54, 7.357, 9.449], [0.749, 0.678, 14.193], [6.226, 5.941, 5.693], [8.746, 0.332, 5.573], [5.278, 4.395, 9.219], [2.856, 7.344, 10.919], [8.416, 2.32, 7.347], [8.406, 1.494, 11.176], [4.117, 3.218, 9.304], [5.539, 1.998, 6.122], [4.389, 0.881, 5.852], [6.922, 10.243, 14.547], [9.368, 6.99, 14.504], [7.715, 1.445, 9.729], [3.386, 0.126, 6.894], [2.089, 1.857, 10.399], [0.439, 4.947, 9.872], [2.026, 5.938, 6.057], [8.232, 10.479, 11.716], [4.865, 9.275, 11.752], [6.762, 3.745, 8.922], [6.88, 1.986, 5.2], [7.811, 8.13, 5.435], [4.512, 8.522, 8.88], [0.859, 4.606, 8.352], [9.916, 2.103, 11.117], [0.969, 2.055, 11.524], [1.22, 8.806, 6.546], [0.939, 5.088, 11.391], [5.382, 5.016, 10.701], [9.922, 4.499, 5.809], [8.8, 5.603, 5.414], [1.813, 5.718, 7.658], [5.887, 7.891, 8.362], [9.152, 6.685, 12.958], [1.262, 3.624, 12.102], [9.066, 8.169, 12.287], [4.932, 5.23, 7.813], [3.539, 5.602, 5.591], [1.523, 8.3, 10.751], [1.282, 0.982, 12.682], [0.9, 5.006, 5.293], [4.792, 9.545, 10.134], [0.802, 9.17, 9.623], [7.943, 8.246, 10.012], [7.768, 5.945, 12.599], [4.967, 3.49, 5.898], [1.839, 7.519, 5.804], [4.509, -0.025, 12.702], [8.409, 1.913, 5.776], [7.998, 6.759, 7.651], [3.024, 1.074, 8.137], [5.974, 5.244, 21.873], [7.086, 3.494, 21.582], [4.531, -0.017, 19.242], [9.807, -0.009, 21.385], [5.86, -0.012, 17.724], [7.417, 1.744, 23.396], [4.262, 4.677, 13.9], [4.608, 1.741, 23.348], [9.806, 3.486, 21.381], [3.31, -0.009, 22.972], [0.951, 3.328, 17.807], [1.838, -0.01, 21.58], [7.088, -0.004, 21.583], [-0.167, 7.171, 19.061], [0.722, 1.741, 21.862], [5.546, 5.278, 19.81], [0.724, 8.741, 21.864], [2.166, 8.742, 23.394], [2.165, 1.744, 23.388], [8.562, 3.491, 22.97], [0.724, 5.24, 21.863], [9.899, 2.71, 16.097], [8.526, 3.468, 14.793], [1.004, 9.722, 14.822], [5.975, 8.745, 21.871], [3.47, 1.753, 18.77], [6.97, 8.392, 18.148], [3.543, 4.847, 18.375], [4.558, -0.006, 21.389], [4.187, 6.834, 19.209], [10.017, 3.326, 19.285], [8.561, -0.007, 22.972], [7.419, 5.242, 23.399], [2.238, 1.83, 17.181], [9.86, 1.742, 23.341], [4.608, 5.242, 23.347], [1.836, 6.991, 21.581], [5.972, 1.744, 21.872], [8.372, 7.231, 18.825], [-0.047, 6.305, 17.269], [3.311, 6.99, 22.973], [3.308, 3.491, 22.972], [-0.41, 0.059, 19.073], [9.805, 6.99, 21.381], [4.608, 8.741, 23.344], [0.457, 8.9, 19.868], [2.165, 5.241, 23.393], [0.374, 5.21, 19.678], [6.53, 5.679, 15.01], [8.564, 6.991, 22.972], [7.418, 8.747, 23.398], [7.661, 8.074, 16.287], [4.755, 3.479, 19.261], [2.694, 6.02, 15.859], [4.557, 6.991, 21.388], [9.86, 5.239, 23.338], [4.557, 3.491, 21.389], [1.837, 3.493, 21.576], [9.86, 8.736, 23.34], [5.924, 3.246, 17.646], [5.34, 7.009, 17.628], [3.434, 9.021, 18.561], [8.678, 1.75, 19.312], [7.633, 1.639, 14.271], [8.926, 3.731, 17.588], [7.086, 6.995, 21.588], [7.154, 1.578, 18.051], [1.639, 5.217, 17.376], [0.239, 8.897, 17.492], [0.66, 1.688, 19.774], [5.857, 1.711, 19.77], [2.192, 6.906, 18.455], [1.285, 1.998, 15.038], [0.16, 0.994, 17.225], [9.288, 9.67, 16.01], [3.06, 0.24, 16.369], [8.699, 5.603, 16.052], [7.597, 2.394, 12.267], [9.64, 0.904, 14.308], [4.83, 4.917, 16.221], [2.16, 4.201, 14.368], [8.134, 1.394, 16.299], [3.118, 3.328, 16.205], [5.836, 2.402, 14.395], [6.357, 7.941, 14.544], [8.325, 9.991, 18.219], [4.745, 0.38, 14.854], [2.424, 8.512, 16.532], [10.414, 5.844, 12.336], [5.704, 8.691, 19.759], [6.158, 4.404, 12.889], [4.453, 8.661, 15.229], [0.354, 4.462, 15.602]]}, "run_times": ["melt and quench of 2 cells with the learned potential PET-MAD, 64 runs (165 atoms): 2,091 to 6,829 s each on 4 vCPUs (AMD EPYC, Intel Xeon).", "r²SCAN relaxation in VASP, 128 runs (165 atoms): 1,042 to 4,880 s each on 16 vCPUs (AMD EPYC, Intel Xeon).", "HSE06 single point in VASP, 4 runs (165 atoms): 1,781 to 2,546 s each on 16 vCPUs (AMD EPYC)."]}